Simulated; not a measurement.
{"formula": "Na2BeF4", "space_group": "Pnma", "property": "lattice thermal conductivity", "of": {"temperature_K": 300}, "method": {"name": "the phonons' Boltzmann equation with three-phonon, four-phonon and isotope scattering, and wave-like tunnelling between branches, on forces from r²SCAN", "program": "The DFT code, phono3py 4.13 and FourPhonon 1.3, with our own scripts for the force constants", "known_error": "In our test of r²SCAN near 300 K on 7 crystals with such strongly damped phonons, it was typically a factor of 1.4 from the measured value, and mostly too low."}, "notes": ["The crystal is taken as perfectly ordered, and any mixing of its elements on one kind of site, as in a solid solution, would usually lower the conductivity, and greatly if their masses differ widely.", "The conductivity is a mean over directions, for the perfect lattice as it is at 0 K, whether or not that survives to this temperature.", "The force constants were fitted to the forces in 50 randomly displaced supercells, with Born charges found by perturbation theory with r²SCAN.", "The strongest bonds set the cubic forces' share, which says little of a loosely held atom.", "The carriers' medians are weighted by the heat that each mode carries, and that of the free path needn't be the product of the other two. These medians follow whichever modes still carry the heat, so more scattering can raise them.", "Branches are counted from the lowest at each wavevector.", "The phonons' mesh has 189 wavevectors, and a listed mode's share of the heat is that of all its equivalent wavevectors together. The modes nearest Γ also stand for the longer waves that the mesh misses, so their shares, and those of the lowest frequencies, depend on the mesh.", "Tunnelling between branches is in the conductivity, and is left out of the shares of the heat and of the medians.", "An element's sites are numbered in the order in which the structure lists them.", "Wavevectors q are in the reciprocal axes of the conventional cell.", "The remaining notes are on the crystal's structure and ground state.", "The gap of a halide in r²SCAN is typically 25 to 35% too narrow, by our tests."], "caution": "Some of these results are doubtful; see the notes after them.", "values": {"conductivity_W_per_m_K": 2.6, "conductivity_by_axis_W_per_m_K": {"a": 1.9, "b": 2.8, "c": 3.1}, "isotopically_pure_conductivity_W_per_m_K": 2.6, "conductivity_in_100_nm_grains_W_per_m_K": 2.3, "conductivity_by_axis_within_one_100_nm_grain_W_per_m_K": {"a": 1.6, "b": 2.5, "c": 2.7}, "frequency_below_which_heat_is_carried_in_100_nm_grains_cm-1": {"50%": 73, "90%": 177}, "percent_of_heat_by_the_lowest_three_branches_in_100_nm_grains": 50, "lattice_thermal_diffusivity_mm2_per_s": 0.97, "isochoric_heat_capacity_MJ_per_m3_K": 2.68, "heat_carriers": {"median_free_path_nm": 10, "median_speed_km_per_s": 2.7, "median_lifetime_ps": 3.5, "percent_of_heat_capacity_that_carries_half_the_heat": 1.2}, "frequency_below_which_heat_is_carried_cm-1": {"50%": 65, "90%": 159}, "percent_of_heat_by_frequency_cm-1": {"0 to 50": 36, "50 to 100": 38, "100 to 150": 15, "150 to 200": 3, "200 to 250": 2, "250 to 300": 1, "300 to 350": 0, "over 350": 5}, "percent_of_heat_by_branch": {"1": 23, "2": 18, "3": 15, "4": 6, "5": 5, "6": 4, "7 to 84": 29}, "modes_that_carry_the_most_heat": [{"branch": 3, "at": "q = (0, 0, 1/9)", "equivalent_wavevectors": 2, "frequency_cm-1": 43, "speed_km_per_s": 5.6, "lifetime_ps": 13, "percent_of_heat": 4.1}, {"branch": 3, "at": "q = (0, 1/7, 0)", "equivalent_wavevectors": 2, "frequency_cm-1": 38, "speed_km_per_s": 5.1, "lifetime_ps": 12, "percent_of_heat": 2.9}, {"branch": 1, "at": "q = (0, 1/7, 1/9)", "equivalent_wavevectors": 4, "frequency_cm-1": 30, "speed_km_per_s": 2.9, "lifetime_ps": 19, "percent_of_heat": 2.8}, {"branch": 1, "at": "q = (1/3, 0, 1/9)", "equivalent_wavevectors": 4, "frequency_cm-1": 33, "speed_km_per_s": 2.6, "lifetime_ps": 17, "percent_of_heat": 2.5}, {"branch": 2, "at": "q = (1/3, 1/7, 1/9)", "equivalent_wavevectors": 8, "frequency_cm-1": 43, "speed_km_per_s": 2.8, "lifetime_ps": 7.9, "percent_of_heat": 2.2}, {"branch": 3, "at": "q = (1/3, 0, 0)", "equivalent_wavevectors": 2, "frequency_cm-1": 46, "speed_km_per_s": 4.2, "lifetime_ps": 8.0, "percent_of_heat": 2.1}, {"branch": 3, "at": "q = (0, 1/7, 1/9)", "equivalent_wavevectors": 4, "frequency_cm-1": 60, "speed_km_per_s": 5.6, "lifetime_ps": 3.9, "percent_of_heat": 2.1}, {"branch": 1, "at": "q = (1/3, 1/7, 1/9)", "equivalent_wavevectors": 8, "frequency_cm-1": 39, "speed_km_per_s": 2.6, "lifetime_ps": 7.8, "percent_of_heat": 2.0}], "heat_capacity_weighted_anharmonic_linewidth_percent_of_frequency": 4.2, "cubic_forces_at_classical_thermal_displacements_percent_of_harmonic": 21, "four_phonon_percent_of_heat_carrying_phonons_scattering": 13, "tunnelling_percent_of_conductivity": 19}, "structure": {"cell": {"a": 10.848, "b": 6.509, "c": 4.863}, "sites": [["Na", "4a", 0, 0, 0], ["Na", "4c", 0.2213, 0.25, 0.4874], ["Be", "4c", 0.4041, 0.25, 0.9258], ["F", "4c", 0.038, 0.25, 0.696], ["F", "4c", 0.4063, 0.25, 0.2426], ["F", "8d", 0.1611, 0.5576, 0.3024]], "relaxed_in": "r²SCAN", "starting_structure": "a calculated one from the Materials Project"}, "ground_state": {"method": "r²SCAN", "program": "dft", "energy_above_hull_meV_per_atom": 0, "magnetic_order": "none"}, "notes_on_the_results": {"notes": ["The conductivity would be 14% higher without four-phonon scattering, and unchanged in the relaxation-time approximation.", "Our own correction for the longest sound waves, which phono3py's mesh samples poorly, gives 11% of the conductivity.", "The grains' walls are taken to scatter every phonon. The conductivity in grains includes 0.50 W/(m K) of tunnelling, which was calculated again with the walls' scattering added to the modes' widths. The values by axis within one grain include tunnelling.", "Tunnelling isn't calculated again for the mean values without four-phonon scattering and with one isotope of each element, but is held at 0.50 W/(m K).", "By the fitted force constants, the lowest optical mode at Γ is 61 cm⁻¹, with 50% of its kinetic energy on Na (43% on Na1) and 46% on F (26% on F1 and 14% on F3); and the lowest mode of the waves that double the cell, at q = (1/2, 0, 0), is 42 cm⁻¹, moving the atoms mostly along b, with 57% of its kinetic energy on F (27% on F3 and 17% on F1) and 36% on Na (21% on Na1 and 15% on Na2). A mode can be low because its atoms are heavy, so these shares needn't show which atom is held most loosely.", "At 300 K its phonons are strongly damped. Heat then also shifts their frequencies, which is left out, and can change the value by a third or more.", "A separate calculation of its harmonic spectrum, by frozen waves, found no imaginary mode at its own wavevectors."]}, "run_times": {"this_property": ["Drawing of randomly displaced supercells: 3 s on 4 vCPUs (AMD EPYC).", "r²SCAN single point, 48 runs: from 7 s (112 atoms, 4 k-points) to 26 s (140 atoms, 6 k-points) on 16 vCPUs (AMD EPYC), summing to 9.7 min.", "r²SCAN single point, 6 runs: from 14 s (84 atoms, 2 k-points) to 17 s (112 atoms, 1 k-point) on 4 vCPUs (AMD EPYC), summing to 92 s.", "r²SCAN DFPT permittivity and Born charges with their ground state (28 atoms, 36 k-points, further k-points of its own for the field's response): 12 s on 16 vCPUs (AMD EPYC).", "phono3py and FourPhonon, phonon Boltzmann transport with three-phonon scattering and randomly sampled four-phonon processes, after a fit of force constants to given forces (28 atoms, 189 three-phonon q-points): 5.6 min on 16 vCPUs (AMD EPYC).", "Together these used 4.2 vCPU-hours."]}}